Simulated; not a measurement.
{"formula": "C7H13EuN2O12", "space_group": "P-1", "property": "Bader charges", "method": {"name": "r²SCAN+rVV10, with Bader's analysis of the density", "program": "our DFT code", "known_error": "In our tests on over 100 crystals, our DFT code's and VASP's mean charges of an element differed by 0.01 e in the median, and by about 0.3 e at most, in perchlorates, where our DFT code's match a calculation with all the electrons."}, "notes": ["Sites are numbered by element in the order of the structure's list, and are given only where an element's atoms differ by 0.05 e or more.", "A Bader charge is not an oxidation state: in a salt it's usually smaller, and in an alloy it also counts how the atoms share the space.", "Our own script averages the atoms' charges, and gives any maximum of the density on a bond between two like atoms of a non-metal or metalloid to those atoms.", "The remaining notes are on the crystal's structure and ground state.", "r²SCAN puts Eu's filled 4f levels too high, which narrows the gap of a compound of divalent Eu or closes it, and its volume can be 5% too small. It also binds trivalent Eu too weakly, by about 0.6 eV for each Eu atom beyond its usual error, in our test against measurement.", "Beside the open 4f shell of trivalent Ce, Eu or Yb, the gap in r²SCAN+rVV10 usually opens at the 4f levels, and was 4 to 8 times too narrow in our tests on five oxides.", "r²SCAN+rVV10 can choose the wrong magnetic order, or give one to a crystal that really has none."], "caution": "The crystal's structure or ground state is in some doubt; see the notes after the results.", "values": {"mean_charges_e": {"N": -1.28, "H": 0.59, "Eu": 2.27, "C": 1.1, "O": -1.26}, "charges_of_unlike_sites_e": {"N1": -1.3, "N2": -1.3, "N3": -1.25, "N4": -1.28, "H1": 0.64, "H2": 0.64, "H3": 0.65, "H4": 0.65, "H5": 0.63, "H6": 0.11, "H7": 0.63, "H8": 0.12, "H9": 0.64, "H10": 0.64, "H11": 0.64, "H12": 0.64, "H13": 0.64, "H14": 0.64, "H15": 0.65, "H16": 0.66, "H17": 0.61, "H18": 0.65, "H19": 0.65, "H20": 0.62, "H21": 0.63, "H22": 0.61, "H23": 0.62, "H24": 0.63, "H25": 0.62, "H26": 0.61, "C1": 0.56, "C2": 0.56, "C3": 0.59, "C4": 0.58, "C5": 1.78, "C6": 1.77, "C7": 0.58, "C8": 0.6, "C9": 1.79, "C10": 1.78, "C11": 0.57, "C12": 0.57, "C13": 1.85, "C14": 1.86}, "mean_basin_volumes_Å3": {"N": 13.1, "H": 2.2, "Eu": 14.2, "C": 6.8, "O": 16.5}}, "structure": {"cell": {"a": 9.314, "b": 10.958, "c": 13.433, "alpha": 89.04, "beta": 87.91, "gamma": 67.26}, "sites": [["N", "2i", 0.0965, 0.3509, 0.3708], ["N", "2i", 0.0987, 0.3431, 0.873], ["N", "2i", 0.2202, 0.5711, 0.1138], ["N", "2i", 0.222, 0.5655, 0.6302], ["H", "2i", 0.0712, 0.0235, 0.1183], ["H", "2i", 0.0756, 0.0162, 0.6166], ["H", "2i", 0.107, 0.1523, 0.1159], ["H", "2i", 0.1127, 0.1439, 0.6179], ["H", "2i", 0.177, 0.744, 0.3805], ["H", "2i", 0.1865, 0.7641, 0.6302], ["H", "2i", 0.1884, 0.7316, 0.8762], ["H", "2i", 0.188, 0.7684, 0.112], ["H", "2i", 0.2109, 0.8734, 0.383], ["H", "2i", 0.2233, 0.8601, 0.874], ["H", "2i", 0.3095, 0.9789, 0.1895], ["H", "2i", 0.3116, 0.9657, 0.6874], ["H", "2i", 0.3198, 0.9721, 0.0399], ["H", "2i", 0.3265, 0.9678, 0.5354], ["H", "2i", 0.3763, 0.7037, 0.2874], ["H", "2i", 0.3881, 0.6959, 0.4729], ["H", "2i", 0.3935, 0.5844, 0.7008], ["H", "2i", 0.3978, 0.6757, 0.7878], ["H", "2i", 0.4023, 0.6887, 0.9714], ["H", "2i", 0.4033, 0.9601, 0.2849], ["H", "2i", 0.4062, 0.9492, 0.7821], ["H", "2i", 0.4197, 0.5712, 0.5404], ["H", "2i", 0.4238, 0.5775, 0.0501], ["H", "2i", 0.4413, 0.5657, 0.232], ["H", "2i", 0.4498, 0.9323, 0.9566], ["H", "2i", 0.4646, 0.9241, 0.4569], ["Eu", "2i", 0.3922, 0.2738, 0.3714], ["Eu", "2i", 0.396, 0.2646, 0.8721], ["C", "2i", 0.0079, 0.4792, 0.3716], ["C", "2i", 0.0113, 0.4717, 0.874], ["C", "2i", 0.0308, 0.2632, 0.3715], ["C", "2i", 0.0319, 0.2559, 0.8769], ["C", "2i", 0.0988, 0.5669, 0.3727], ["C", "2i", 0.1036, 0.5581, 0.8679], ["C", "2i", 0.1304, 0.6938, 0.6295], ["C", "2i", 0.1299, 0.6996, 0.1159], ["C", "2i", 0.1411, 0.1209, 0.3726], ["C", "2i", 0.1425, 0.1131, 0.8725], ["C", "2i", 0.1517, 0.4839, 0.1198], ["C", "2i", 0.1548, 0.4772, 0.6284], ["C", "2i", 0.2583, 0.3382, 0.1206], ["C", "2i", 0.26, 0.3316, 0.6232], ["O", "2i", 0.0274, 0.6894, 0.367], ["O", "2i", 0.0328, 0.6811, 0.8672], ["O", "2i", 0.0862, 0.0336, 0.3732], ["O", "2i", 0.0891, 0.025, 0.8712], ["O", "2i", 0.1552, 0.0562, 0.113], ["O", "2i", 0.1602, 0.048, 0.6119], ["O", "2i", 0.2443, 0.5079, 0.3793], ["O", "2i", 0.2497, 0.4985, 0.8633], ["O", "2i", 0.2615, 0.7761, 0.3869], ["O", "2i", 0.274, 0.7631, 0.8787], ["O", "2i", 0.2843, 0.1013, 0.3725], ["O", "2i", 0.285, 0.2822, 0.5379], ["O", "2i", 0.286, 0.0937, 0.8693], ["O", "2i", 0.2867, 0.2785, 0.0394], ["O", "2i", 0.31, 0.2891, 0.203], ["O", "2i", 0.3125, 0.2725, 0.702], ["O", "2i", 0.4064, 0.9057, 0.7197], ["O", "2i", 0.4077, 0.9221, 0.2196], ["O", "2i", 0.4227, 0.9055, 0.0209], ["O", "2i", 0.4302, 0.9007, 0.5202], ["O", "2i", 0.4386, 0.6552, 0.229], ["O", "2i", 0.4615, 0.6369, 0.5213], ["O", "2i", 0.4625, 0.6186, 0.7329], ["O", "2i", 0.4747, 0.633, 0.021]], "relaxed_in": "r²SCAN+rVV10", "starting_structure": "a measured one from the Crystallography Open Database"}, "ground_state": {"method": "r²SCAN+rVV10", "program": "our DFT code", "energy_above_hull_meV_per_atom": 113, "magnetic_order": "ferromagnetic", "kind_of_order_is_decided_in_this_method": false}, "notes_on_the_results": {"notes": ["The remaining notes are on the crystal's structure and ground state.", "The crystal's relaxation began in space group P2_1/m with 70 atoms in the primitive cell, and didn't keep that symmetry.", "Its Eu has a moment of about 6 μB, which marks it as trivalent, or nearly so. The real trivalent ion has no moment in its ground state, since its orbital moment, which is left out here, cancels its spin. r²SCAN+rVV10 also puts its one empty majority-spin 4f level at or just above the Fermi level, which closes any real gap or makes it far too narrow.", "The magnetic order is undecided, since the lowest states are too close to rank with confidence."]}, "run_times": {"this_property": ["Our DFT code, r²SCAN+rVV10 single point with Bader charges (140 atoms, 40 k-points, spin-polarised): 44 min on 16 vCPUs (AMD EPYC)."]}}